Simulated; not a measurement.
{"formula": "SrCaAgSb", "space_group": "F-43m", "property": "Mössbauer parameters", "of": {"nucleus": "121Sb"}, "method": {"name": "r²SCAN+rVV10", "program": "dft", "known_error": "In our tests its isomer shifts missed 16 measured ones by 0.5 mm/s on average, and its quadrupole couplings missed 83 measured ones of various elements, three of them Sb's, by 10% in the median."}, "notes": ["The parameters are for atoms at rest. Velocities are for the γ ray of 37.13 keV.", "The isomer shift is against InSb, from the density at the nucleus by a straight line that is fitted to the measured shifts of 16 sites. In our tests that line put InSb itself at +0.47 mm/s, and not at zero. How well it ranks similar crystals hasn't been tested.", "The values leave out spin–orbit coupling."], "caution": "The crystal's structure or ground state is in some doubt; see the notes after the results.", "structure": {"cell": {"a": 7.694}, "sites": [["Sr", "4a", 0, 0, 0], ["Ca", "4b", 0.5, 0.5, 0.5], ["Ag", "4c", 0.25, 0.25, 0.25], ["Sb", "4d", 0.75, 0.75, 0.75]], "relaxed_in": "r²SCAN+rVV10", "starting_structure": "a calculated one from the Alexandria database"}, "values": {"sites": {"Sb": {"isomer_shift_mm_per_s": 0.71, "quadrupole_coupling_mm_per_s": 0}}}, "ground_state": {"method": "r²SCAN+rVV10", "program": "dft", "energy_above_hull_meV_per_atom": 113, "magnetic_order": "none"}, "notes_on_the_results": {"notes": ["By Löwdin's projections, Sb's valence shell holds 1.53 s and 4.00 p electrons. These counts move charge from anions to cations, so they compare only between sites with like neighbours, and to about 0.03 electron. In a few test crystals an s electron was worth about −19 mm/s of shift, and a p electron +1.", "The remaining notes are on the crystal's structure and ground state.", "In r²SCAN+rVV10, a gap as narrow as this crystal's is often half the real one, or less."]}, "run_times": {"this_property": ["r²SCAN+rVV10 single point with electric field gradients (4 atoms, 7×7×7 k-mesh): 7 s on 4 vCPUs (AMD EPYC).", "r²SCAN+rVV10 single point (4 atoms, 7×7×7 k-mesh): 8 s on 4 vCPUs (AMD EPYC).", "Together these used 60 vCPU-seconds."]}}